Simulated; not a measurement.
{"formula": "YGeF7", "space_group": "P2_1/c", "property": "refractive index and optical absorption", "method": {"name": "r²SCAN by independent particles, moved to HSE06's gap, without excitons, local fields, phonons or spin–orbit coupling", "program": "dft", "known_error": "In our tests on 54 crystals with direct gaps over 1.2 eV, it missed the refractive index measured below the gap by 3% on average, while Abbe numbers were about a quarter too high, and absorption near the edge was often only half the measured."}, "notes": ["The onsets rest on HSE06's gap, which is too narrow in such halides, and leave out excitons, which lower a real edge and so take back part of that error. In our tests on five, that gap lay from 1.5 eV under the measured edge of absorption to 0.3 above it.", "The remaining notes are on the crystal's structure and ground state.", "The gap of a halide in r²SCAN is typically 25 to 35% too narrow, by our tests."], "caution": "The crystal's structure or ground state is in some doubt; see the notes after the results.", "structure": {"cell": {"a": 8.625, "b": 5.324, "c": 11.562, "beta": 118.06}, "sites": [["Y", "4e", 0.189, 0.2391, 0.2636], ["Ge", "4e", 0.2746, 0.7423, 0.0428], ["F", "4e", 0.0352, 0.606, 0.7258], ["F", "4e", 0.0394, 0.7383, 0.9526], ["F", "4e", 0.2612, 0.5531, 0.1678], ["F", "4e", 0.2724, 0.0182, 0.1315], ["F", "4e", 0.2827, 0.042, 0.4604], ["F", "4e", 0.2923, 0.5665, 0.4217], ["F", "4e", 0.4904, 0.2301, 0.3635]], "relaxed_in": "r²SCAN", "starting_structure": "a guess, made by putting other elements into another crystal's structure, and relaxing or resizing it with learned potentials"}, "values": {"refractive_index_at_long_wavelengths": 1.46, "electronic_permittivity": 2.13, "refractive_index_at_589_nm": 1.46, "refractive_index_at_589_nm_by_polarisation": {"perpendicular to the ab plane": 1.46, "along b": 1.46, "along a": 1.47}, "birefringence_at_long_wavelengths": 0.015, "birefringence_at_589_nm": 0.015, "abbe_number": 100, "onset_of_direct_absorption_at_1_per_μm_eV": 8.81, "onset_above_band_gap_eV": 0.1, "onset_of_direct_absorption_at_10_per_μm_eV": 9.45, "direct_absorption_at_589_nm_per_μm": 0, "efficiency_of_an_ideal_solar_cell_0.5_μm_thick_by_direct_absorption_percent": 0.0}, "ground_state": {"method": "r²SCAN", "program": "dft", "energy_above_hull_meV_per_atom": 0, "magnetic_order": "none"}, "notes_on_the_results": {"notes": ["Every transition is moved up by 1.47 eV, which makes the least direct gap 8.71 eV, as in HSE06. That is also its band gap.", "The transition across r²SCAN's least direct gap, at Γ, is weak: its Kane energy 2|p|²/m is 0.30 eV, as a mean over polarisations. That is summed over the 2 transitions within about 0.03 eV of the lowest. The first transition at that point whose mean Kane energy is 1 eV or more lies 0.95 eV higher.", "Some polarisation reaches 1 per μm at 8.78 eV, and at 9.16 eV all of them do, a spread of 0.39 eV. The first polarisation lies nearly perpendicular to the ab plane and the last at 13° from a, 82° apart.", "Up to 16 eV, the mean ε₂, smoothed by 0.1 eV, has peaks of 1.4 at 10.4 eV and 4.8 at 13.5 eV.", "The remaining notes are on the crystal's structure and ground state.", "Learned potentials relaxed some other structures of this formula and put them higher, and DFT didn't calculate them, so one may still be lower."]}, "run_times": {"this_property": ["HSE06 single point with band energies (36 atoms, 12 k-points, bands at 6 k-points): 35 s on 16 vCPUs (AMD EPYC).", "r²SCAN single point with independent-particle optics (36 atoms, 36 k-points, 18-point k-mesh for the optics, 285 bands, k·p interpolation between the k-points): 44 s on 16 vCPUs (AMD EPYC).", "r²SCAN single point with independent-particle optics (36 atoms, 36 k-points, 1 k-point for the optics, 97 empty bands): 21 s on 16 vCPUs (AMD EPYC).", "Together these used 27 vCPU-minutes."]}}